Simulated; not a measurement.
{"formula": "ZnTa2O6", "space_group": "P4_2/mnm", "property": "relaxed structure and ground state", "method": {"name": "r²SCAN+rVV10", "program": "dft", "spin_orbit_shift_from": {"band gap": "r²SCAN+rVV10+SOC", "formation energy": "r²SCAN+rVV10+SOC"}, "in_general": "The crystal is relaxed with density functional theory in a plane-wave PAW code, using r²SCAN+rVV10, with spin. That is r²SCAN, a meta-GGA functional, with the nonlocal rVV10 term for dispersion forces. DFT starts from a learned potential's guess (PET-MAD or PET-OMat) where that lies near the starting structure, and from the starting structure too where the guess goes far. A few collinear magnetic orders are tried wherever a moment survives, and the relaxation keeps the starting symmetry unless such an order lowers it. All this is at 0 K, for perfectly ordered crystals, without zero-point energy, spin–orbit coupling or a Hubbard U.", "caveats": ["This is the trirutile form. The usual form is orthorhombic, so a measurement may be of that."]}, "values": {"volume_Å3_per_atom": 11.38, "density_g_per_cm3": 8.49, "formation_energy_eV_per_atom": -2.83, "cohesive_energy_eV_per_atom": 6.77, "band_gap_eV": 3.43, "least_direct_gap_eV": 3.43, "formation_energy_with_spin_orbit_eV_per_atom": -2.827, "band_gap_with_spin_orbit_eV": 3.41, "magnetic_order": "none"}, "structure": {"cell": {"a": 4.724, "c": 9.177}, "sites": [["Zn", "2a", 0, 0, 0], ["Ta", "4e", 0, 0, 0.3322], ["O", "4f", 0.3101, 0.3101, 0], ["O", "8j", 0.2959, 0.2959, 0.3235]], "relaxed_in": "r²SCAN+rVV10", "starting_structure": "a calculated one from the Materials Cloud three-dimensional crystals database, as copied in the data set Massive Atomic Diversity", "before_relaxation": {"space_group": "P4_2/mnm", "cell": {"a": 4.741, "c": 9.156}, "sites": [["Zn", "2a", 0, 0, 0], ["Ta", "4e", 0, 0, 0.332], ["O", "4f", 0.3104, 0.3104, 0], ["O", "8j", 0.2954, 0.2954, 0.3232]]}}, "notes_on_the_results": {"notes": ["Relaxed ZnTa₂O₆: space group P4_2/mnm, 18 atoms in the primitive cell, 11.38 Å³ per atom, 8.49 g/cm³", "Neighbours: Zn has 6 O (2 at 2.07 and 4 at 2.12 Å) [ZnO₆ octahedron, angles 80 to 100°]. Ta has 6 O (2 at 1.97, 2 at 1.98 and 2 at 2.00 Å) [TaO₆ octahedron, angles 79 to 97°]. O1 has 2 Ta at 2.00 Å and 1 Zn at 2.07 Å. O2 has 2 Ta at 1.97 and 1.98 Å and 1 Zn at 2.12 Å. The shortest Zn–Ta distance is 3.05 Å and Ta–Ta 3.08 Å.", "Formation energy: −2.830 eV per atom, from hcp Zn (space group P6_3/mmc), bcc Ta (space group Im-3m) and O₂ molecules.", "Magnetism: no moments survive from a start with parallel spins.", "Band gap (r²SCAN+rVV10): 3.43 eV, direct, at Γ.", "Band gap in r²SCAN+rVV10, with spin–orbit coupling: 3.41 eV, against 3.43 eV without it. With it the gap is direct, or nearly so.", "In r²SCAN+rVV10 the coupling raises the formation energy by 0.003 eV per atom, to −2.827."]}, "run_times": {"this_calculation": ["r²SCAN+rVV10 single point, 3 runs (18 atoms): from 9 s (36 k-points) to 18 s (192 k-points) on 4 vCPUs (Intel Xeon), summing to 39 s.", "r²SCAN+rVV10 relaxation (18 atoms, 75 k-points, 5 steps): 4 s on 16 vCPUs (AMD EPYC).", "r²SCAN+rVV10 single point with band energies (18 atoms, 75 k-points, bands at 58 k-points): 4 s on 16 vCPUs (AMD EPYC).", "r²SCAN+rVV10 single point with band energies (18 atoms, 75 k-points, bands at 3 k-points): 9 s on 4 vCPUs (Intel Xeon).", "r²SCAN+rVV10+SOC single point with band energies (18 atoms, 36 k-points, bands at 11 k-points): 6 s on 16 vCPUs (AMD EPYC).", "Together these used 6.9 vCPU-minutes."]}}